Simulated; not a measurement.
{"formula": "Sr3Ga2Si4", "space_group": "C2/m", "property": "Bader charges", "method": {"name": "r²SCAN, with Bader's analysis of the density", "program": "our DFT code", "known_error": "In our tests on over 100 crystals, our DFT code's and VASP's mean charges of an element differed by 0.01 e in the median, and by about 0.3 e at most, in perchlorates, where our DFT code's match a calculation with all the electrons."}, "notes": ["Sites are numbered by element in the order of the structure's list, and are given only where an element's atoms differ by 0.05 e or more.", "A Bader charge is not an oxidation state: in a salt it's usually smaller, and in an alloy it also counts how the atoms share the space.", "Our own script averages the atoms' charges, and gives any maximum of the density on a bond between two like atoms of a non-metal or metalloid to those atoms.", "Electrons between the atoms, as in an electride, count as an atom's unless the density has a maximum there."], "values": {"mean_charges_e": {"Sr": 1.34, "Ga": -0.05, "Si": -0.98}, "charges_of_unlike_sites_e": {"Si1": -1.07, "Si2": -0.89}, "mean_basin_volumes_Å3": {"Sr": 19.7, "Ga": 19.5, "Si": 28.4}}, "structure": {"cell": {"a": 12.399, "b": 4.102, "c": 8.802, "beta": 108.84}, "sites": [["Sr", "2a", 0, 0, 0], ["Sr", "4i", 0.3937, 0, 0.3175], ["Ga", "4i", 0.2984, 0, 0.6663], ["Si", "4i", 0.1133, 0, 0.3925], ["Si", "4i", 0.2831, 0, 0.9494]], "relaxed_in": "r²SCAN", "starting_structure": "a calculated one from the Alexandria database"}, "ground_state": {"method": "r²SCAN", "program": "our DFT code", "energy_above_hull_meV_per_atom": 76, "magnetic_order": "none"}, "run_times": {"this_property": ["Our DFT code, r²SCAN single point with Bader charges (9 atoms, 480 k-points): 11 s on 16 vCPUs (AMD EPYC)."]}}